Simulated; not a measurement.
{"formula": "WO(Se2O5)(SeO3)", "space_group": "Cc", "property": "band gap", "method": {"name": "HSE06, without phonons or spin–orbit coupling, but for the values that name the coupling", "program": "dft", "known_error": "In our tests on 25 oxides of early transition metals to which it gave 2 to 4 eV, HSE06 missed the measured gap, mostly an edge of absorption, by 0.4 eV on average, and was usually too wide."}, "notes": ["The change that spin–orbit coupling makes to the gap is from HSE06 made self-consistent with it.", "Coordinates of k are in the reciprocal axes of the conventional cell."], "structure": {"cell": {"a": 13.913, "b": 6.462, "c": 9.229, "beta": 115.97}, "sites": [["W", "4a", 0, 0.2431, 0], ["Se", "4a", 0.1051, 0.1721, 0.3981], ["Se", "4a", 0.2577, 0.442, 0.8301], ["Se", "4a", 0.3685, 0.0932, 0.1154], ["O", "4a", -0.0046, 0.1898, 0.1985], ["O", "4a", 0.0242, 0.0412, 0.4697], ["O", "4a", 0.1313, 0.3199, 0.0805], ["O", "4a", 0.179, 0.0062, 0.8753], ["O", "4a", 0.2829, 0.291, 0.7115], ["O", "4a", 0.3426, 0.3411, 0.0447], ["O", "4a", 0.3391, 0.3466, 0.3734], ["O", "4a", 0.4329, 0.0146, 0.0028], ["O", "4a", 0.483, 0.1589, 0.2875]], "relaxed_in": "r²SCAN+rVV10", "starting_structure": "a calculated one from the Alexandria database"}, "values": {"band_gap_eV": 3.57, "gap_type": "indirect", "valence_top_at": "Γ", "conduction_bottom_at": "zone-boundary point k = (1, 0, 0)", "least_direct_gap_eV": 3.68, "least_direct_gap_at": "zone-boundary point k = (1, 0, 0)", "band_gap_with_spin_orbit_eV": 3.55, "least_direct_gap_with_spin_orbit_eV": 3.65}, "ground_state": {"method": "r²SCAN+rVV10", "program": "dft", "energy_above_hull_meV_per_atom": 62, "band_gap_eV": 2.62, "band_gap_with_spin_orbit_eV": 2.59, "magnetic_order": "none"}, "run_times": {"this_property": ["HSE06 single point with band energies, 2 runs (26 atoms): 49 s (12 k-points, bands at 1 k-point) and 64 s (30 k-points, bands at 4 k-points) on 16 vCPUs (Intel Xeon).", "HSE06+SOC single point with band energies (26 atoms, 12 k-points, bands at 1 k-point): 3.6 min on 32 vCPUs (Intel Xeon).", "Together these used 2.4 vCPU-hours."]}}